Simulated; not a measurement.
{"formula": "Zn2InGa9", "space_group": "P6/mmm", "property": "orbital make-up of the electronic states", "method": {"name": "r²SCAN, with Löwdin's projections of the states", "program": "our DFT code", "known_error": "In our tests on 61 crystals, our DFT code and VASP agreed within 0.05 eV on a centre and 1 point on a share nine times in ten, but another choice of orbitals often changes a share by 10 to 60% of itself, and typically moves a centre by 0.1 eV, or by 0.3 for an early metal's d and 0.7 for a metal's p."}, "notes": ["Our DFT code projects the states on free atoms' orbitals, made orthogonal by Löwdin's method, and our own script averages over energy, so counts and shares are approximate.", "A shell's centre is the mean energy of the middle 80% of its filled states, over all its element's atoms, and its marks are the means around their 10% and 90% points. Its count includes its share of the bonds, so a formally empty shell has one too.", "In our tests against measurement (in arXiv:1505.05245 and arXiv:2007.11150), r²SCAN put the d states of Zn and Cd 1.6 to 3.2 eV too high.", "Energies are from the Fermi level, and states are counted down to −17 eV. A shell may have gaps between its marks, so its centre is a mean and needn't be a level. Weight in a distant band can pull a mark far out, and the centre too.", "Densities of states are of both spins, and are converged to about 5%, except beside narrow peaks and in dips. Those at the Fermi level are averaged over about 0.1 eV, so beside a steep edge they take in its tail.", "The rest of the states lies in shells that aren't named, such as most elements' outer s, or in no orbital, as between the atoms. Most metals' empty p shells aren't projected on, so their neighbours' counts and shares take in part of that weight.", "These states are calculated without spin–orbit coupling, which would split In 5p."], "values": {"filled_shells": {"Zn 3d": {"electrons_per_atom": 9.9, "centre_eV": -8.13, "lower_mark_eV": -8.4, "upper_mark_eV": -7.7}, "In 5s": {"electrons_per_atom": 1.4, "centre_eV": -4.09, "lower_mark_eV": -7.7, "upper_mark_eV": -1.0}, "In 5p": {"electrons_per_atom": 1.4, "centre_eV": -3.66, "lower_mark_eV": -9.2, "upper_mark_eV": -0.4}, "Ga 4s": {"electrons_per_atom": 1.3, "centre_eV": -5.71, "lower_mark_eV": -9.8, "upper_mark_eV": -1.2}, "Ga 4p": {"electrons_per_atom": 2.0, "centre_eV": -4.06, "lower_mark_eV": -8.9, "upper_mark_eV": -0.7}}, "states_at_the_fermi_level_per_eV_per_atom": 0.35, "mean_states_per_eV_per_atom_in_ranges_from_the_fermi_level": {"−1.5 to 0 eV": 0.35, "−0.3 to 0 eV": 0.35, "0 to 0.3 eV": 0.37, "0 to 1.5 eV": 0.39}, "shares_at_the_fermi_level_percent": {"Ga 4p": 58, "Ga 4s": 24, "In 5p": 7, "In 5s": 3, "Zn 3d": 1, "the rest": 6}, "states_at_the_fermi_level_per_eV_per_atom_of_its_element": {"Zn 3d": 0.018, "In 5s": 0.12, "In 5p": 0.32, "Ga 4s": 0.11, "Ga 4p": 0.28}}, "structure": {"cell": {"a": 8.328, "c": 3.792}, "sites": [["Zn", "2c", "1/3", "2/3", 0], ["In", "1a", 0, 0, 0], ["Ga", "3f", 0.5, 0, 0], ["Ga", "6m", 0.1856, 0.3712, 0.5]], "relaxed_in": "r²SCAN", "starting_structure": "a calculated one from the Alexandria database"}, "ground_state": {"method": "r²SCAN", "program": "our DFT code", "energy_above_hull_meV_per_atom": 143, "magnetic_order": "none"}, "notes_on_the_results": {"notes": ["Within 1.5 eV of the Fermi level the density of states, per eV and atom and averaged over about 0.1 eV, is highest (0.43) at −0.65 eV. Within 1.5 eV of the Fermi level it is lowest (0.28) at −1.35 eV."]}, "run_times": {"this_property": ["Our DFT code, r²SCAN single point with density of states (12 atoms, 225 k-points, 1,377-point k-mesh for the density of states): 15 s on 16 vCPUs (Intel Xeon)."]}}